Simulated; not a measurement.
{"formula": "Sr3Y3MgS8", "space_group": "R-3m", "property": "plasma frequency and Fermi velocity", "method": {"name": "r²SCAN+rVV10", "program": "The DFT code and BoltzTraP2 26.3.1", "known_error": "In our tests on 28 metals, its plasma frequencies missed the measured ones by 13% in the median and were mostly too high, most of all in the magnets Fe and FeSn, at 1.7 and 2.6 times the measured."}, "notes": ["BoltzTraP2 interpolated the bands from 189 irreducible k-points. The sums over the Fermi surface are at 300 K, without spin–orbit coupling. The plasma frequency is Drude's, unscreened. All electrons are taken to have one mean free path λ, which isn't calculated. Correlations that make electrons heavier are left out."], "values": {"plasma_frequency_eV": 2.49, "rms_fermi_velocity_1e5_m_per_s": 5.32, "resistivity_times_mean_free_path_1e-16_ohm_m2": 42.3, "lowest_plasma_frequency_eV": 2.44, "highest_plasma_frequency_eV": 2.52, "resistivity_times_mean_free_path_along_best_axis_1e-16_ohm_m2": 42.0, "resistivity_times_mean_free_path_along_worst_axis_1e-16_ohm_m2": 42.8}, "structure": {"cell": {"a": 7.928, "c": 20.342}, "sites": [["Sr", "9d", 0.5, 0, 0.5], ["Y", "9e", 0.5, 0, 0], ["Mg", "3a", 0, 0, 0], ["S", "6c", 0, 0, 0.2569], ["S", "18h", 0.1627, 0.8373, 0.0729]], "relaxed_in": "r²SCAN+rVV10", "starting_structure": "a calculated one from the Alexandria database"}, "ground_state": {"method": "r²SCAN+rVV10", "program": "dft", "energy_above_hull_meV_per_atom": 54, "magnetic_order": "none"}, "notes_on_the_results": {"notes": ["The plasma frequency is 2.52 eV in the ab plane and 2.44 along c, with a root mean square of 2.49. On their own k-mesh, these sums have 0.21 states per eV and atom at the Fermi level.", "The resistivity times λ is 42.0 × 10⁻¹⁶ Ω m² in the ab plane and 42.8 along c, with a harmonic mean of 42.3.", "The remaining notes are on the crystal's structure and ground state.", "The ground state's Fermi level lies about 0.6 eV above a gap of about 2.0 eV, with 1 electron between them for every 15 atoms."]}, "run_times": {"this_property": ["r²SCAN+rVV10 single point with band energies, 5 runs (15 atoms, 5×5×5 k-mesh): from 9 s (bands at 32 k-points) to 28 s (bands at 320 k-points) on 16 vCPUs (AMD EPYC), summing to 81 s.", "BoltzTraP2, band interpolation and Boltzmann transport, 3 runs (15 atoms, 3 bands): from 4 s (80 irreducible k-points) to 5 s (189 irreducible k-points) on 4 vCPUs (AMD EPYC), summing to 14 s.", "Together these used 23 vCPU-minutes."]}}